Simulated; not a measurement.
{"formula": "Ca2LaNi4Ga2", "space_group": "C2/m", "property": "electric field gradients and quadrupole couplings", "method": {"name": "r²SCAN", "program": "our DFT code", "known_error": "In our tests on 74 crystals, 83 quadrupole couplings of various elements lay typically 10% from the measured ones, and within 25% four times in five, though small ones can be far off."}, "notes": ["The gradients are for atoms at rest. Vzz is the tensor's principal value of largest size. A coupling is the size of eQVzz/h, for the isotope's tabulated quadrupole moment Q (Stone, IAEA, INDC(NDS)-0833, 2021). A site's number counts its element's sites in the structure's order."], "caution": "Some of these results are doubtful; see the notes after them.", "structure": {"cell": {"a": 10.111, "b": 4.145, "c": 8.16, "beta": 100.44}, "sites": [["Ca", "4i", 0.374, 0, 0.6115], ["La", "2a", 0, 0, 0], ["Ni", "4i", 0.0867, 0, 0.6437], ["Ni", "4i", 0.2587, 0, 0.9148], ["Ga", "4i", 0.3232, 0, 0.2201]], "relaxed_in": "r²SCAN", "starting_structure": "a calculated one from the Open Quantum Materials Database"}, "values": {"sites": {"Ca": {"Vzz_1e21_V_per_m2": -2.02, "asymmetry": 0.83, "isotope": "43Ca", "quadrupole_coupling_size_MHz": 2.0, "highest_NQR_line_MHz": 0.396}, "La": {"Vzz_1e21_V_per_m2": -13.8, "asymmetry": 0.26, "isotope": "139La", "quadrupole_coupling_size_MHz": 68.6, "highest_NQR_line_MHz": 14.6}, "Ni1": {"Vzz_1e21_V_per_m2": -4.67, "asymmetry": 0.89, "isotope": "61Ni", "quadrupole_coupling_size_MHz": 18.3, "highest_NQR_line_MHz": 10.3}, "Ni2": {"Vzz_1e21_V_per_m2": 6.37, "asymmetry": 0.03, "isotope": "61Ni", "quadrupole_coupling_size_MHz": 25.0, "highest_NQR_line_MHz": 12.5}, "Ga": {"Vzz_1e21_V_per_m2": 10.1, "asymmetry": 0.26, "Vzz_axis": "at 84° to its shortest bond (to Ni)", "isotope": "69Ga", "quadrupole_coupling_size_MHz": 41.6, "highest_NQR_line_MHz": 21.0}}}, "ground_state": {"method": "r²SCAN", "program": "our DFT code", "energy_above_hull_meV_per_atom": 7, "magnetic_order": "none"}, "notes_on_the_results": {"notes": ["By Löwdin's projections, Ga's p orbital along the axis of Vzz holds 0.85 electrons, and the two across it 0.94 each on average. These counts move charge from anions to cations, so they compare only between sites with like neighbours, and to about 0.03 electron. In our tests an imbalance of under 0.2 electron followed the gradient poorly.", "The gradient at Ni1 and Ni2 is less sure than the known error says. In our repeats of gradients over 0.3 × 10²¹ V/m² that passed our other checks, our DFT code's and VASP's sizes differed by over a quarter at 17 of 48 sites of Ni and 12 of 44 of Ir, against 4% of all others.", "At Ca, La, Ni1 and Ni2, a coarser mesh of k-points may change the gradient by up to a quarter, or by 0.04 × 10²¹ V/m² where it is small.", "Where the asymmetry is near 1, Vzz's sign and axis say little."]}, "run_times": {"this_property": ["Our DFT code, r²SCAN single point with electric field gradients, 2 runs (9 atoms): 42 s (1,280 k-points) and 75 s (2,400 k-points) on 16 vCPUs (AMD EPYC).", "Our DFT code, r²SCAN single point (9 atoms, 576 k-points): 22 s on 16 vCPUs (AMD EPYC).", "Together these used 37 vCPU-minutes."]}}